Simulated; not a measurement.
{"formula": "Cs2FeBr4", "space_group": "P-1", "property": "orbital make-up of the electronic states", "method": {"name": "r²SCAN+U+rVV10 (U = 2.5 eV on Fe), with Löwdin's projections of the states", "program": "our DFT code", "known_error": "In our tests on eleven compounds of Cr to Ni, VASP's U, which acts on other orbitals than our DFT code's, gave the d states 1 to 9 points more of the valence edge, in one made the lowest empty state another band's, and moved the d states' centre up by up to 0.4 eV and the anion's p down by up to 0.6 in the five where those were compared, while another choice of orbitals often changes a share by 10 to 60% of itself."}, "notes": ["Our DFT code projects the states on free atoms' orbitals, made orthogonal by Löwdin's method, and our own script averages over energy, so counts and shares are approximate.", "A shell's centre is the mean energy of the middle 80% of its filled states, over all its element's atoms, and its marks are the means around their 10% and 90% points. Its count includes its share of the bonds, so a formally empty shell has one too.", "Energies are from the valence-band top, and states are counted down to −12 eV, or −17 for Cs 5p and Br 4p. A shell may have gaps between its marks, so its centre is a mean and needn't be a level. Weight in a distant band can pull a mark far out, and the centre too.", "The U lowers the filled states of the shell that it acts on and raises the empty ones, so these figures depend on its size.", "The shares of the highest filled and the lowest empty state are means over any states that are degenerate with them. Those within 0.3 eV can differ, since a flatter band nearby can outweigh that state.", "The rest of the states lies in shells that aren't named, such as most elements' outer s, or in no orbital, as between the atoms. Most metals' empty p shells aren't projected on, so their neighbours' counts and shares take in part of that weight.", "The empty d shell of Cs isn't projected on, so the other atoms' shares take in part of that weight.", "These states are calculated without spin–orbit coupling, which would split Br 4p and Cs 5p.", "The remaining notes are on the crystal's structure and ground state.", "In our tests on five chlorides and bromides, the gap in r²SCAN with a U was up to 1.5 eV too narrow.", "r²SCAN+U+rVV10 can choose the wrong magnetic order, or give one to a crystal that really has none.", "With a U, an order of the d orbitals can distort a crystal far more than it really does."], "caution": "The crystal's structure or ground state is in some doubt; see the notes after the results.", "structure": {"cell": {"a": 7.173, "b": 7.591, "c": 10.238, "alpha": 89.41, "beta": 70.2, "gamma": 89.89}, "sites": [["Cs", "2i", 0.1664, 0.2542, 0.0303], ["Cs", "2i", 0.2637, 0.7534, 0.3998], ["Fe", "2i", 0.4049, 0.7533, 0.7713], ["Br", "2i", 0.2391, 0.2557, 0.3543], ["Br", "2i", 0.243, 0.0103, 0.7124], ["Br", "2i", 0.2526, 0.4939, 0.7081], ["Br", "2i", 0.3103, 0.7546, 0.0296]], "relaxed_in": "r²SCAN+U+rVV10 (U = 2.5 eV on Fe)", "starting_structure": "a calculated one from the Alexandria database"}, "values": {"filled_shells": {"Cs 5p": {"electrons_per_atom": 6.0, "centre_eV": -7.37, "lower_mark_eV": -7.5, "upper_mark_eV": -7.2}, "Fe 3d": {"electrons_per_atom": 6.2, "centre_eV": -3.68, "lower_mark_eV": -5.0, "upper_mark_eV": -0.4}, "Br 4p": {"electrons_per_atom": 5.7, "centre_eV": -1.88, "lower_mark_eV": -3.3, "upper_mark_eV": -1.0}}, "shares_within_0.3_eV_of_the_valence_band_top_percent": {"Fe 3d": 68, "Br 4p": 30, "the rest": 1}, "shares_within_0.3_eV_of_the_conduction_band_bottom_percent": {"Fe 3d": 88, "Br 4p": 7, "the rest": 6}, "shares_of_the_highest_filled_state_percent": {"Fe 3d": 67, "Br 4p": 32, "the rest": 1}, "shares_of_the_lowest_empty_state_percent": {"Fe 3d": 90, "Br 4p": 6, "the rest": 4}}, "ground_state": {"method": "r²SCAN+U+rVV10", "program": "our DFT code", "energy_above_hull_meV_per_atom": 22, "magnetic_order": "antiferromagnetic"}, "notes_on_the_results": {"notes": ["The highest energy at which Cs 5p holds most of the states is −7.18 eV, and the next band begins 2.15 eV above that.", "The remaining notes are on the crystal's structure and ground state.", "The crystal's relaxation began in space group P2_1/m with 14 atoms in the primitive cell, and didn't keep that symmetry.", "The electrons with a U may settle in several states, and this is the lowest that a search found in this cell."]}, "run_times": {"this_property": ["Our DFT code, r²SCAN+U+rVV10 single point with density of states (28 atoms, 3×3×3 k-mesh, 6×6×6 k-mesh for the density of states, spin-polarised): 5.0 min on 16 vCPUs (Intel Xeon)."]}}